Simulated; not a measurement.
{"material": "CoAl(110) on TiO₂(101) (rutile structure)", "family": "metal films on ceramics with which they would react", "design": {"metal": "CoAl(110)", "substrate": "TiO2(101)"}, "interface": "CoAl(110) on TiO₂(101) (rutile structure)", "metal_structure": "caesium chloride", "model": "A clean film on a clean face, at 0 K. It is strained to a common cell with at least six of its atoms to a layer, and never to a smaller one or a multiple of that, even where the two lattices match, so it usually meets the face at many different sites. The work of adhesion is the work to part them, or twice the metal's surface energy if that is less. The contact angle follows from it by the Young–Dupré equation.", "method": "r²SCAN+rVV10 with PAW at 450 eV, in the DFT code. The learned potential PET-MAD searched for the face's reconstruction and the film's placing, and DFT relaxed the lowest that it found, with the ceramic's lower half held and the film's outer layers rigid. There is no dipole correction. Each material's crystal and surface energy, and an insulator's band edges, were calculated once beforehand, and aren't among this design's timed runs.", "check_against_measurements": {"summary": "This method failed its check. On 45 pairs that would react, changes in the work of adhesion were 1.3 J/m² from those of liquid drops, mostly read at second hand, where 0.45 was allowed and predicting none gives 0.94. Under half of the large changes had the right sign. The drops' works were divided by 0.78, for temperature. A real drop lies on the products of its reaction, while this film lies on the unreacted crystal. The angle was not scored, and the height and any barrier are unchecked.", "properties": {}}, "warnings": ["A barrier below about 1 eV may be no barrier at all, since r²SCAN's Fermi level stops near its own conduction edge, which lies up to 0.8 eV below HSE06's.", "There is no Hubbard U, and no spin unless the metal is a magnet, so electrons that pass to the oxide's cations are poorly described.", "The film is perfectly ordered, and none of its elements is let gather at a face. Its contact angle is only formal."], "work_of_adhesion_J_per_m2": 1.68, "work_to_part_J_per_m2": 1.68, "work_to_part_before_sides_relax_J_per_m2": 2.86, "work_to_part_by_PET_MAD_J_per_m2": 1.33, "given_back_as_sides_relax_J_per_m2": {"film": 0.12, "ceramic": 1.06}, "contact_angle_degrees": 112, "metal_surface_energy_J_per_m2": 2.67, "ceramic_surface_energy_mean_of_both_faces_J_per_m2": 1.44, "first_layer_above_highest_ceramic_atom_angstrom": 1.55, "first_layer_to_nearest_ceramic_atom": {"Al–O": {"least_angstrom": 1.82, "mean_angstrom": 2.27, "film_atoms": 9, "film_atoms_near_the_least": 6, "near_means_within_angstrom": 0.35}, "Al–Ti": {"least_angstrom": 2.77, "mean_angstrom": 2.97, "film_atoms": 9, "film_atoms_near_the_least": 8, "near_means_within_angstrom": 0.35}, "Co–O": {"least_angstrom": 1.88, "mean_angstrom": 2.33, "film_atoms": 9, "film_atoms_near_the_least": 6, "near_means_within_angstrom": 0.35}, "Co–Ti": {"least_angstrom": 2.36, "mean_angstrom": 2.9, "film_atoms": 9, "film_atoms_near_the_least": 3, "near_means_within_angstrom": 0.35}}, "in_the_top_angstrom_of_a_cell_of_the_bare_face": "2 O and 2 Ti", "area_angstrom2": 99.9, "film_principal_strains": [0.0184, -0.0289], "angle_as_laid_between_film_shortest_in_plane_bond_and_face_shortest_repeat_degrees": 30.7, "k_mesh": [3, 3, 1], "electron_barrier_with_HSE06_edges_eV": 0.52, "ceramic_HSE06_gap_on_its_mesh_eV": 3.39, "barrier_range_over_the_middle_atoms_eV": 0.64, "barrier_definition": "The bulk's HSE06 conduction edge, lined up on the electrostatic potential at the slab's middle atoms, less the slab's r²SCAN+rVV10 Fermi level. The range is the span of those atoms' line-ups. That span is between single sites of a thin, relaxed slab, and isn't the mean's error. In 173 test designs the innermost atoms alone moved the mean by at most about 0.25 eV.", "bulk_HSE06_and_r2SCAN_edges_seconds_on_16_CPUs": 7, "crystals": ["CoAl is indexed in Pm-3m, with a = 2.818 Å, as DFT relaxed it. It started from the Materials Project's entry mp-284, which PET-MAD relaxed first."], "structure_relaxed_by_PET_MAD": {"cell_angstrom": [[0.0, -9.167, 0.0], [10.903, -4.583, 0.0], [0.0, 0.0, 27.725]], "elements": ["O", "O", "O", "O", "O", "O", "O", "O", "Ti", "Ti", "Ti", "Ti", "Ti", "Ti", "Ti", "Ti", "O", "O", "O", "O", "O", "O", "O", "O", "O", "O", "O", "O", "O", "O", "O", "O", "Ti", "Ti", "Ti", "Ti", "Ti", "Ti", "Ti", "Ti", "O", "O", "O", "O", "O", "O", "O", "O", "O", "O", "O", "O", "O", "O", "O", "O", "Ti", "Ti", "Ti", "Ti", "Ti", "Ti", "Ti", "Ti", "O", "O", "O", "O", "O", "O", "O", "O", "O", "O", "O", "O", "O", "O", "O", "O", "Ti", "Ti", "Ti", "Ti", "Ti", "Ti", "Ti", "Ti", "O", "O", "O", "O", "O", "O", "O", "O", "Al", "Al", "Al", "Al", "Al", "Al", "Al", "Al", "Al", "Co", "Co", "Co", "Co", "Co", "Co", "Co", "Co", "Co", "Al", "Al", "Al", "Al", "Al", "Al", "Al", "Al", "Al", "Co", "Co", "Co", "Co", "Co", "Co", "Co", "Co", "Co", "Al", "Al", "Al", "Al", "Al", "Al", "Al", "Al", "Al", "Co", "Co", "Co", "Co", "Co", "Co", "Co", "Co", "Co", "Al", "Al", "Al", "Al", "Al", "Al", "Al", "Al", "Al", "Co", "Co", "Co", "Co", "Co", "Co", "Co", "Co", "Co"], "positions_angstrom": [[1.078, -5.907, 5.5], [1.078, -1.323, 5.5], [6.529, -5.907, 5.5], [6.529, -10.49, 5.5], [3.804, -5.552, 5.5], [3.804, -10.135, 5.5], [9.255, -5.552, 5.5], [9.255, -10.135, 5.5], [2.352, -9.409, 6.308], [2.352, -4.825, 6.308], [7.804, -9.409, 6.308], [7.804, -4.825, 6.308], [5.078, -6.633, 6.308], [5.078, -11.216, 6.308], [10.53, -6.633, 6.308], [10.53, -11.216, 6.308], [3.427, -7.781, 6.947], [3.427, -3.198, 6.947], [8.878, -7.781, 6.947], [8.878, -12.364, 6.947], [0.7, -8.261, 6.947], [0.7, -3.677, 6.947], [6.152, -8.261, 6.947], [6.152, -3.677, 6.947], [4.944, -5.957, 7.987], [4.944, -10.54, 7.987], [10.396, -5.957, 7.987], [10.396, -10.54, 7.987], [2.218, -5.501, 7.987], [2.218, -10.084, 7.987], [7.67, -5.501, 7.987], [7.67, -10.084, 7.987], [0.616, -9.01, 8.648], [0.616, -4.426, 8.648], [6.068, -9.01, 8.648], [6.068, -4.426, 8.648], [3.342, -7.032, 8.649], [3.342, -2.449, 8.649], [8.794, -7.032, 8.649], [8.794, -11.615, 8.649], [1.829, -7.772, 9.462], [1.829, -3.189, 9.462], [7.281, -7.772, 9.462], [7.281, -3.189, 9.462], [4.555, -8.27, 9.462], [4.555, -3.686, 9.462], [10.007, -8.27, 9.462], [10.007, -12.853, 9.462], [3.356, -5.981, 10.471], [3.347, -10.579, 10.476], [8.831, -5.984, 10.432], [8.793, -10.58, 10.45], [0.625, -5.482, 10.448], [0.621, -0.893, 10.462], [6.087, -5.449, 10.44], [6.081, -10.058, 10.466], [4.581, -9.361, 11.202], [4.644, -4.535, 11.237], [9.955, -9.34, 11.134], [9.916, -4.598, 11.282], [1.895, -6.743, 11.196], [1.726, -2.157, 11.153], [7.311, -6.703, 11.164], [7.25, -11.506, 11.311], [0.259, -7.824, 11.989], [0.313, -3.257, 12.012], [5.664, -7.762, 11.876], [5.674, -3.161, 11.939], [2.969, -8.226, 12.006], [2.986, -3.654, 11.953], [8.409, -8.247, 11.888], [8.428, -3.705, 11.924], [1.724, -5.96, 12.996], [1.757, -1.394, 12.983], [7.179, -6.004, 12.929], [7.19, -10.541, 12.994], [4.468, -5.428, 12.987], [4.47, -10.008, 13.053], [9.94, -5.568, 12.996], [9.866, -10.098, 12.912], [2.784, -9.098, 13.592], [2.868, -4.512, 13.513], [8.189, -9.004, 13.512], [8.338, -4.744, 13.972], [-0.007, -6.899, 13.547], [0.148, -2.404, 13.628], [5.542, -6.978, 13.454], [5.64, -2.18, 14.007], [4.126, -7.704, 14.587], [4.019, -3.198, 14.578], [9.593, -7.958, 14.335], [9.554, -12.463, 14.343], [1.406, -8.238, 14.648], [1.487, -3.704, 14.678], [6.773, -8.148, 14.355], [6.838, -3.658, 14.261], [12.996, -18.44, 16.23], [9.419, -16.849, 16.124], [16.772, -19.853, 16.364], [14.305, -15.818, 16.023], [10.637, -14.382, 16.248], [6.983, -12.791, 16.12], [11.923, -11.782, 16.19], [8.198, -10.301, 16.31], [15.508, -13.332, 16.057], [15.479, -17.861, 16.28], [11.848, -16.364, 16.257], [8.249, -14.783, 16.318], [16.728, -15.307, 16.318], [13.077, -13.839, 16.262], [9.452, -12.317, 16.229], [14.339, -20.387, 16.253], [10.592, -19.016, 16.343], [7.022, -17.398, 16.243], [14.891, -19.16, 18.238], [11.248, -17.644, 18.219], [7.626, -16.107, 18.243], [16.08, -16.61, 18.233], [12.474, -15.094, 18.22], [8.845, -13.56, 18.248], [13.698, -12.543, 18.2], [10.036, -11.027, 18.25], [6.414, -9.477, 18.262], [13.671, -17.124, 18.219], [10.057, -15.614, 18.26], [6.406, -14.039, 18.283], [14.874, -14.578, 18.218], [11.259, -13.048, 18.234], [7.619, -11.548, 18.268], [12.487, -19.682, 18.253], [8.823, -18.128, 18.246], [16.11, -21.216, 18.242], [13.074, -18.401, 20.232], [9.439, -16.873, 20.232], [16.708, -19.928, 20.232], [14.285, -15.854, 20.232], [10.651, -14.327, 20.232], [7.016, -12.799, 20.232], [11.862, -11.78, 20.232], [8.228, -10.252, 20.232], [15.496, -13.308, 20.232], [15.497, -17.891, 20.232], [11.862, -16.364, 20.232], [8.228, -14.836, 20.232], [16.708, -15.345, 20.232], [13.074, -13.817, 20.232], [9.439, -12.29, 20.232], [14.285, -20.438, 20.232], [10.651, -18.91, 20.232], [7.016, -17.382, 20.232], [14.891, -19.165, 22.225], [11.256, -17.637, 22.225], [7.622, -16.109, 22.225], [16.102, -16.618, 22.225], [12.468, -15.09, 22.225], [8.834, -13.563, 22.225], [13.679, -12.544, 22.225], [10.045, -11.016, 22.225], [6.41, -9.489, 22.225], [13.679, -17.128, 22.225], [10.045, -15.6, 22.225], [6.41, -14.072, 22.225], [14.891, -14.581, 22.225], [11.256, -13.053, 22.225], [7.622, -11.526, 22.225], [12.468, -19.674, 22.225], [8.833, -18.146, 22.225], [16.102, -21.202, 22.225]]}, "structure_relaxed_by_DFT": {"cell_angstrom": [[0.0, -9.167, 0.0], [10.903, -4.583, 0.0], [0.0, 0.0, 27.725]], "elements": ["O", "O", "O", "O", "O", "O", "O", "O", "Ti", "Ti", "Ti", "Ti", "Ti", "Ti", "Ti", "Ti", "O", "O", "O", "O", "O", "O", "O", "O", "O", "O", "O", "O", "O", "O", "O", "O", "Ti", "Ti", "Ti", "Ti", "Ti", "Ti", "Ti", "Ti", "O", "O", "O", "O", "O", "O", "O", "O", "O", "O", "O", "O", "O", "O", "O", "O", "Ti", "Ti", "Ti", "Ti", "Ti", "Ti", "Ti", "Ti", "O", "O", "O", "O", "O", "O", "O", "O", "O", "O", "O", "O", "O", "O", "O", "O", "Ti", "Ti", "Ti", "Ti", "Ti", "Ti", "Ti", "Ti", "O", "O", "O", "O", "O", "O", "O", "O", "Al", "Al", "Al", "Al", "Al", "Al", "Al", "Al", "Al", "Co", "Co", "Co", "Co", "Co", "Co", "Co", "Co", "Co", "Al", "Al", "Al", "Al", "Al", "Al", "Al", "Al", "Al", "Co", "Co", "Co", "Co", "Co", "Co", "Co", "Co", "Co", "Al", "Al", "Al", "Al", "Al", "Al", "Al", "Al", "Al", "Co", "Co", "Co", "Co", "Co", "Co", "Co", "Co", "Co", "Al", "Al", "Al", "Al", "Al", "Al", "Al", "Al", "Al", "Co", "Co", "Co", "Co", "Co", "Co", "Co", "Co", "Co"], "positions_angstrom": [[1.078, -5.907, 5.5], [1.078, -1.323, 5.5], [6.529, -5.907, 5.5], [6.529, -10.49, 5.5], [3.804, -5.552, 5.5], [3.804, -10.135, 5.5], [9.255, -5.552, 5.5], [9.255, -10.135, 5.5], [2.352, -9.409, 6.308], [2.352, -4.825, 6.308], [7.804, -9.409, 6.308], [7.804, -4.825, 6.308], [5.078, -6.633, 6.308], [5.078, -11.216, 6.308], [10.53, -6.633, 6.308], [10.53, -11.216, 6.308], [3.427, -7.781, 6.947], [3.427, -3.198, 6.947], [8.878, -7.781, 6.947], [8.878, -12.364, 6.947], [0.7, -8.261, 6.947], [0.7, -3.677, 6.947], [6.152, -8.261, 6.947], [6.152, -3.677, 6.947], [4.944, -5.957, 7.987], [4.944, -10.54, 7.987], [10.396, -5.957, 7.987], [10.396, -10.54, 7.987], [2.218, -5.501, 7.987], [2.218, -10.084, 7.987], [7.67, -5.501, 7.987], [7.67, -10.084, 7.987], [0.616, -9.01, 8.648], [0.616, -4.426, 8.648], [6.068, -9.01, 8.648], [6.068, -4.426, 8.648], [3.342, -7.032, 8.649], [3.342, -2.449, 8.649], [8.794, -7.032, 8.649], [8.794, -11.615, 8.649], [1.829, -7.772, 9.462], [1.829, -3.189, 9.462], [7.281, -7.772, 9.462], [7.281, -3.189, 9.462], [4.555, -8.27, 9.462], [4.555, -3.686, 9.462], [10.007, -8.27, 9.462], [10.007, -12.853, 9.462], [3.365, -5.981, 10.423], [3.35, -10.577, 10.447], [8.829, -5.99, 10.405], [8.802, -10.575, 10.417], [0.63, -5.479, 10.412], [0.625, -0.903, 10.426], [6.097, -5.453, 10.41], [6.083, -10.053, 10.429], [4.577, -9.357, 11.198], [4.633, -4.548, 11.24], [9.954, -9.324, 11.153], [9.904, -4.612, 11.27], [1.889, -6.73, 11.196], [1.716, -2.175, 11.165], [7.295, -6.724, 11.177], [7.248, -11.502, 11.305], [0.272, -7.839, 11.949], [0.321, -3.258, 11.992], [5.677, -7.76, 11.86], [5.679, -3.173, 11.892], [2.98, -8.212, 11.975], [2.994, -3.655, 11.925], [8.423, -8.247, 11.886], [8.433, -3.698, 11.883], [1.723, -5.941, 12.946], [1.753, -1.383, 12.972], [7.18, -5.994, 12.915], [7.184, -10.542, 12.956], [4.465, -5.439, 12.964], [4.465, -10.008, 13.02], [9.94, -5.573, 12.966], [9.88, -10.118, 12.893], [2.796, -9.097, 13.567], [2.868, -4.491, 13.521], [8.214, -9.05, 13.526], [8.322, -4.762, 13.964], [0.016, -6.941, 13.526], [0.134, -2.379, 13.639], [5.536, -6.984, 13.475], [5.645, -2.173, 14.011], [4.128, -7.746, 14.553], [4.004, -3.171, 14.545], [9.605, -7.959, 14.324], [9.548, -12.464, 14.301], [1.416, -8.188, 14.598], [1.494, -3.708, 14.652], [6.784, -8.178, 14.292], [6.84, -3.643, 14.255], [13.009, -18.438, 16.222], [9.399, -16.813, 16.103], [16.775, -19.826, 16.325], [14.303, -15.791, 16.025], [10.632, -14.375, 16.234], [6.998, -12.763, 16.105], [11.909, -11.762, 16.175], [8.19, -10.285, 16.285], [15.496, -13.342, 16.056], [15.494, -17.832, 16.218], [11.842, -16.376, 16.21], [8.252, -14.757, 16.271], [16.727, -15.31, 16.288], [13.071, -13.806, 16.221], [9.462, -12.288, 16.176], [14.329, -20.394, 16.219], [10.586, -18.969, 16.299], [7.001, -17.378, 16.187], [14.891, -19.139, 18.192], [11.247, -17.627, 18.192], [7.621, -16.087, 18.195], [16.073, -16.595, 18.194], [12.469, -15.08, 18.178], [8.846, -13.536, 18.2], [13.692, -12.526, 18.177], [10.033, -11.011, 18.21], [6.41, -9.458, 18.216], [13.668, -17.104, 18.179], [10.051, -15.599, 18.226], [6.402, -14.019, 18.244], [14.869, -14.56, 18.186], [11.259, -13.032, 18.197], [7.616, -11.524, 18.237], [12.477, -19.665, 18.216], [8.823, -18.112, 18.204], [16.103, -21.199, 18.192], [13.07, -18.383, 20.196], [9.436, -16.855, 20.196], [16.704, -19.911, 20.196], [14.282, -15.837, 20.196], [10.647, -14.309, 20.196], [7.013, -12.781, 20.196], [11.859, -11.763, 20.196], [8.224, -10.235, 20.196], [15.493, -13.29, 20.196], [15.493, -17.874, 20.196], [11.859, -16.346, 20.196], [8.224, -14.818, 20.196], [16.705, -15.327, 20.196], [13.07, -13.8, 20.196], [9.436, -12.272, 20.196], [14.282, -20.42, 20.196], [10.647, -18.892, 20.196], [7.013, -17.364, 20.196], [14.887, -19.147, 22.188], [11.253, -17.619, 22.188], [7.618, -16.091, 22.188], [16.099, -16.601, 22.188], [12.464, -15.073, 22.188], [8.83, -13.545, 22.188], [13.676, -12.526, 22.188], [10.041, -10.999, 22.188], [6.407, -9.471, 22.188], [13.676, -17.11, 22.188], [10.041, -15.582, 22.188], [6.407, -14.054, 22.188], [14.887, -14.564, 22.188], [11.253, -13.036, 22.188], [7.618, -11.508, 22.188], [12.464, -19.656, 22.188], [8.83, -18.128, 22.188], [16.099, -21.184, 22.188]]}, "notes_on_the_results": {"warnings": ["The ceramic's top, from which the height is taken, is at its highest O, and 0.27 Å above the bare face's. Of the atoms in its outer 1 Å, 4 of 8 O have risen by 0.16 to 0.27 Å, 2 of 8 Ti have risen by 0.38 to 0.43 Å, 1 of 8 O has sunk by 0.13 Å and 1 of 8 Ti has sunk by 0.10 Å. The rest have kept their heights within 0.1 Å.", "By PET-MAD's energies of known phases, these two would react, by 0.07 eV an atom. This is their contact before any new phase has grown."]}, "run_times": ["search of a film's placings with PET-MAD (168 atoms): 174 s on 16 vCPUs (AMD EPYC).", "r²SCAN+rVV10 relaxation of a slab, 5 runs (72 to 168 atoms): 50 to 923 s each on 16 vCPUs (AMD EPYC).", "r²SCAN+rVV10 levels of a slab (168 atoms): 131 s on 16 vCPUs (AMD EPYC)."]}